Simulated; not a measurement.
{"formula": "Tl2Bi2USe6", "space_group": "C2/m", "property": "band gap", "method": {"name": "HSE06, without phonons or spin–orbit coupling", "program": "dft", "known_error": "We have no test on such magnets, and in our tests on four magnetic dioxides of actinides HSE06 missed the measured gap by 0.3 eV on average."}, "notes": ["Whether the gap is direct is judged in the zone of the magnetic cell, which is twice as large as the crystal's primitive cell and folds its bands.", "Spin–orbit coupling, which is left out, may narrow this gap.", "In our tests on 266 insulators with bismuth, it took 0.45 eV off the gap in the median, and up to 1.7.", "HSE06 with spin–orbit coupling isn't set up here for magnets.", "The remaining notes are on the crystal's structure and ground state.", "A partly filled 5f shell has several states in r²SCAN, and a calculation can end in one that is up to 0.1 eV per atom above the lowest, with another gap and another ranking of the magnetic orders.", "The ground state's moments on uranium are the spins alone, without the orbital moments that spin–orbit coupling brings. The real moments on uranium, and their order, may be quite different, or they may vanish.", "r²SCAN puts the filled 5f levels of uranium too high and the empty ones too low, so the real gap may be much wider than r²SCAN's.", "The ground state's band edges weren't searched for again with spin–orbit coupling, so its gap with that may be too wide. The ground state's two gaps alone don't show whether spin–orbit coupling has inverted the bands.", "r²SCAN+rVV10 can choose the wrong magnetic order, or give one to a crystal that really has none."], "values": {"band_gap_eV": 1.97, "gap_type": "direct", "least_direct_gap_eV": 1.97, "band_gap_with_spin_orbit_eV": null}, "structure": {"cell": {"a": 7.277, "b": 12.606, "c": 7.983, "beta": 108.11}, "sites": [["Tl", "4g", 0, 0.1683, 0], ["Bi", "4h", 0, 0.3309, 0.5], ["U", "2c", 0, 0, 0.5], ["Se", "4i", 0.2519, 0, 0.2886], ["Se", "8j", 0.2362, 0.1611, 0.7134]], "relaxed_in": "r²SCAN+rVV10", "starting_structure": "a calculated one from the Alexandria database"}, "ground_state": {"method": "r²SCAN+rVV10", "program": "dft", "energy_above_hull_meV_per_atom": 20, "band_gap_eV": 0.91, "band_gap_with_spin_orbit_eV": 0.53, "magnetic_order": "antiferromagnetic"}, "notes_on_the_results": {"notes": ["HSE06 was started in more than one way, since it can stay in whichever state of an open shell it begins with.", "The run that is given began from a filling of the orbitals that a search in PBEsol+U had found, with a U on the d or f orbitals in its semilocal first stage alone.", "It ends 1.1 meV per atom below the state that HSE06 reaches from r²SCAN+rVV10's moments alone, on the same structure.", "Its run allowed the orbitals less symmetry than the structure, which wasn't relaxed in that state.", "If they have broken that symmetry, a distortion would probably widen the gap, and an edge may lie at only some of the k-points that the structure makes equivalent.", "The remaining notes are on the crystal's structure and ground state.", "The spins lie 7.3 Å or more apart and hardly couple, so they would be paramagnetic at all but the lowest temperatures."]}, "run_times": {"this_property": ["HSE06 single point with band energies, 2 runs (22 atoms, 12 k-points, bands at 8 k-points, spin-polarised): 33 to 54 min each on 32 vCPUs (Intel Xeon).", "PBEsol+U single point, 2 runs (22 atoms, 4 k-points, spin-polarised): 44 s to 1.7 min each on 4 vCPUs (Intel Xeon).", "PBEsol+U search for the lowest filling of the orbitals (22 atoms, 4 k-points, spin-polarised, light settings): 13 min on 4 vCPUs (Intel Xeon).", "Together these used 48 vCPU-hours."]}}